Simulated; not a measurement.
{"formula": "Sr11Ge4N6", "space_group": "P4/nbm", "property": "Bader charges", "method": {"name": "r²SCAN, with Bader's analysis of the density", "program": "our DFT code", "known_error": "In our tests on over 100 crystals, our DFT code's and VASP's mean charges of an element differed by 0.01 e in the median, and by about 0.3 e at most, in perchlorates, where our DFT code's match a calculation with all the electrons."}, "notes": ["Sites are numbered by element in the order of the structure's list, and are given only where an element's atoms differ by 0.05 e or more.", "A Bader charge is not an oxidation state: in a salt it's usually smaller, and in an alloy it also counts how the atoms share the space.", "Our own script averages the atoms' charges, and gives any maximum of the density on a bond between two like atoms of a non-metal or metalloid to those atoms."], "caution": "The crystal's structure or ground state is in some doubt; see the notes after the results.", "values": {"mean_charges_e": {"Sr": 1.36, "Ge": -0.97, "N": -1.85}, "charges_of_unlike_sites_e": {"Sr1": 1.32, "Sr2": 1.42, "Sr3": 1.35, "Sr4": 1.35, "Ge1": -2.47, "Ge2": -2.43, "Ge3": 0.51, "N1": -1.99, "N2": -1.78}, "mean_basin_volumes_Å3": {"Sr": 20.3, "Ge": 38.3, "N": 20.0}}, "structure": {"origin_choice": 2, "cell": {"a": 7.275, "c": 18.759}, "sites": [["Sr", "2a", 0.25, 0.25, 0], ["Sr", "4g", 0.25, 0.25, 0.2736], ["Sr", "8m", 0.0304, 0.9696, 0.1295], ["Sr", "8m", 0.0781, 0.9219, 0.5995], ["Ge", "2b", 0.25, 0.25, 0.5], ["Ge", "2c", 0.75, 0.25, 0], ["Ge", "4h", 0.75, 0.25, 0.2584], ["N", "4g", 0.25, 0.25, 0.144], ["N", "8m", 0.106, 0.894, 0.3166]], "relaxed_in": "r²SCAN", "starting_structure": "a measured one from the Crystallography Open Database"}, "ground_state": {"method": "r²SCAN", "program": "our DFT code", "energy_above_hull_meV_per_atom": 8, "magnetic_order": "none"}, "notes_on_the_results": {"notes": ["The remaining notes are on the crystal's structure and ground state.", "In r²SCAN, a gap as narrow as this crystal's is often half the real one, or less."]}, "run_times": {"this_property": ["Our DFT code, r²SCAN single point with Bader charges (42 atoms, 36 k-points): 25 s on 16 vCPUs (AMD EPYC)."]}}